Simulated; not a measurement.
{"formula": "Ti2Ni2AlBi", "space_group": "I-42d", "property": "self-trapping of a carrier as a small polaron", "of": {"carrier": "electron"}, "method": {"name": "r²SCAN supercell at one k-point, searched from several distortions in PBEsol, with the carrier's self-interaction avoided by taking its energy from an orbital of the distorted, neutral cell and its forces from a run with a twentieth of it", "program": "VASP 6.6.1, with our DFT code for the permittivities", "known_error": "In 34 cases in oxides and halides, of which only three were free holes, it agreed with measurement on whether a carrier traps itself."}, "notes": ["A starting distortion around a single atom was calculated for Ti and Ni, and for no other element. The ions of Ni are kept low-spin, and the method hasn't been tested on them.", "The values leave out spin–orbit coupling.", "The remaining notes are on the crystal's structure and ground state.", "Without spin–orbit coupling, the gap in r²SCAN of a compound of Pb, Bi or Po can be far wider than the real one, as it is in PbTe and Bi₂Te₃."], "structure": {"cell": {"a": 5.872, "c": 11.739}, "sites": [["Ti", "8c", 0, 0, 0.2409], ["Ni", "8d", 0.2318, 0.25, 0.125], ["Al", "4a", 0, 0, 0], ["Bi", "4b", 0, 0, 0.5]], "relaxed_in": "r²SCAN", "starting_structure": "a calculated one from the Open Quantum Materials Database"}, "values": {"trapping_energy_eV": 0.0}, "ground_state": {"method": "r²SCAN", "program": "our DFT code", "energy_above_hull_meV_per_atom": 49, "magnetic_order": "none"}, "notes_on_the_results": {"notes": ["The supercell has 60 atoms, and its images lie 11.0 Å apart. In that cell, at one mean-value k-point, away from Γ, VASP relaxed two starting distortions with PBEsol, in which none bound the electron, and then the likeliest of them with r²SCAN. In r²SCAN, at that k-point, the undistorted cell's lowest empty orbital is 51% on Ni and 43% on Ti, counting only what lies within spheres about the atoms, which would miss much of it if it is s-like.", "No self-trapped electron was found. From the likeliest starting structure it spread too far to count as localised in both functionals, even when the forces that it exerts on the atoms were artificially increased. So the trapping energy is given as 0. A large polaron, wider than the cell, isn't ruled out."]}, "run_times": {"this_property": ["Our DFT code, r²SCAN single point (12 atoms, 75 k-points): 6 s on 4 vCPUs (AMD EPYC).", "Our DFT code, r²SCAN DFPT Γ-point phonons, permittivity and Born charges with their ground state (12 atoms, 200 k-points, further k-points of its own for the field's response): 92 s on 16 vCPUs (AMD EPYC)."]}}